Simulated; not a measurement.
{"formula": "LiTbSe2", "space_group": "R-3m", "property": "quasiparticle band gap", "method": {"name": "G₀W₀ from r²SCAN, without phonons or spin–orbit coupling", "program": "our DFT code", "known_error": "In our tests on six semiconductors with 4f electrons in the core, G₀W₀ from r²SCAN missed the measured optical gap by up to 0.5 eV, either way."}, "notes": ["The 4f electrons of Tb are held in the core, so this is the gap between the other bands, and any 4f level inside it is missed. There is no harder PAW file with that core, so every run has the usual one for Tb.", "Excitons absorb light below this gap: by some tens of meV in a covalent semiconductor, by up to several tenths of an eV in an oxide, and by 1 to 4 eV where molecular ions or separate groups, such as NO₂⁻ or VO₄³⁻, hold them.", "Our DFT code gives the quasiparticle levels, and our own scripts extrapolate them in plane waves and k-points and interpolate them onto a denser mesh of k-points.", "Coordinates of k are in the reciprocal axes of the conventional cell.", "The remaining notes are on the crystal's structure and ground state.", "Tb is calculated as trivalent, with its 4f electrons held in the core, so their moment and levels are left out. Its PAW file is pslibrary's, regenerated with an added f projector that was set by agreement with VASP."], "caution": "The crystal's structure or ground state is in some doubt; see the notes after the results.", "structure": {"cell": {"a": 4.074, "c": 19.484}, "sites": [["Li", "3a", 0, 0, 0], ["Tb", "3b", 0, 0, 0.5], ["Se", "6c", 0, 0, 0.2507]], "relaxed_in": "r²SCAN", "starting_structure": "a calculated one from the Materials Project"}, "values": {"band_gap_eV": 3.02, "gap_type": "indirect", "valence_top_at": "Γ", "conduction_bottom_at": "zone-boundary point k = (0, 0.5, 1)", "least_direct_gap_eV": 4.18, "least_direct_gap_at": "zone-boundary point k = (0, 0.5, 1)", "numerical_error_eV": 0.06, "quasiparticle_weight_at_valence_top": 0.78, "quasiparticle_weight_at_conduction_bottom": 0.8, "gap_between_the_same_states_in_r²SCAN_eV": 1.91, "gap_between_the_same_states_with_bare_exchange_eV": 8.1}, "ground_state": {"method": "r²SCAN", "program": "our DFT code", "energy_above_hull_meV_per_atom": 0, "band_gap_eV": 1.91, "magnetic_order_without_4f_moments": "none"}, "notes_on_the_results": {"notes": ["On 128 k-points, with the screening and the empty bands cut off at 100 eV, G₀W₀'s gap is an unconverged 2.77 eV. Extrapolating the mesh, from 32 and 128 points, changes that by +0.03 eV. Extrapolating the basis, by runs with harder PAW files and cutoffs of up to 400 eV on a coarser mesh, and by a remainder that is fitted to higher cutoffs in small cells, changes it by +0.22 eV. The numerical error is about ±0.06 eV, mostly from the basis.", "The remaining notes are on the crystal's structure and ground state.", "Learned potentials relaxed some other structures of this formula and put them higher, and DFT didn't calculate them, so one may still be lower."]}, "run_times": {"this_property": ["Our DFT code, G₀W₀@r²SCAN quasiparticle energies with their ground state, 6 runs (4 atoms): from 6 s (4 k-points, 235 bands, 100 eV screening cutoff) to 23 s (4 k-points, 1,719 bands, 400 eV screening cutoff) on 4 vCPUs, summing to 75 s.", "Our DFT code, r²SCAN single point with band energies (4 atoms, 108 k-points, bands at 16 k-points): 5 s on 4 vCPUs (AMD EPYC).", "Together these used 5.3 vCPU-minutes."]}}